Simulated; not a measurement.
{"formula": "La2AlSe", "space_group": "Cmcm", "property": "optical response and colour of a metal", "method": {"name": "r²SCAN+rVV10", "program": "dft", "known_error": "In our tests on 21 metals, its reflectance near 633 nm missed the measured one by 4 percentage points in the median, but by 19 to 28 in copper, TiN and AuAl₂, and in an earlier test by 38 in VN."}, "notes": ["The spectrum is that of independent particles, without local fields or spin–orbit coupling. The free electrons' damping isn't calculated, but taken as 0.1 eV. The transitions between bands are smeared by 0.1 eV, and their lifetimes, which would smooth peaks and dips, are left out.", "A reflectance is a flat surface's at normal incidence, and the colour is that of its mirror reflection in daylight. They and ε are means over polarisations. The film is free-standing and has that mean ε, and the sunlight is AM1.5G. The sphere is far smaller than the wavelength, and a value for a range is a mean over photon energy.", "r²SCAN+rVV10 misplaces the f levels of La, so the transitions from or to them are unreliable.", "The lowest plasmon is taken as the first energy at which ε₁ rises through zero with an ε₂ under 2, or under 5 if that zero is sharp. The strongest peak of energy loss can lie far higher. Over 8 eV ε₁ often grazes zero, so the plasmon can be many eV wide, and another zero could have counted. Its energy hasn't been tested against measurement."], "structure": {"cell": {"a": 4.489, "b": 24.265, "c": 4.293}, "sites": [["La", "4c", 0, 0.068, 0.25], ["La", "4c", 0, 0.3161, 0.25], ["Al", "4c", 0, 0.466, 0.25], ["Se", "4c", 0, 0.1922, 0.25]], "relaxed_in": "r²SCAN+rVV10", "starting_structure": "a calculated one from the Alexandria database"}, "values": {"unscreened_plasma_energy_of_free_electrons_eV": 2.52, "least_unscreened_plasma_energy_over_polarisations_eV": 1.82, "polarisation_of_plasmon_and_onset": "along c", "lowest_plasmon_eV": 11.51, "interband_onset_eV": null, "reflectance_percent": {"450 nm": 38, "550 nm": 40, "633 nm": 44, "650 nm": 45}, "permittivity_at_633_nm": {"ε1": 0.19, "ε2": 11}, "interband_ε2": {"0.5 eV": 43, "0.75 eV": 38, "1 eV": 25, "1.25 eV": 15, "1.5 eV": 11, "2 eV": 10, "3 eV": 5.5, "5 eV": 7.9}, "colour_CIELAB": {"L*": 70, "a*": 0, "b*": 4, "C*": 4}, "sunlight_absorbed_by_an_opaque_piece_percent": 52, "daylight_through_a_10_nm_film_percent": 42, "width_of_hyperbolic_range_eV": 0.0, "absorption_of_a_small_sphere_in_water_um2_per_um3": {"400 to 700 nm": 26, "700 to 1350 nm": 9.5}, "mean_interband_ε2_from_800_to_2500_nm": 26}, "ground_state": {"method": "r²SCAN+rVV10", "program": "dft", "energy_above_hull_meV_per_atom": 47, "magnetic_order": "none"}, "notes_on_the_results": {"notes": ["The free electrons' plasma energy is 2.52 eV (2.2 along a, 1.8 along b and 3.3 along c). The plasmon is given for light polarised along c, where the crystal conducts best. That polarisation's ε₁ first rises through zero at 1.49 eV, but with an ε₂ of 11 that is too damped to count as a plasmon. The lowest zero that is sharp, or has little loss, is the plasmon at 11.51 eV.", "Up to 8 eV, the mean ε₂ of the transitions between bands has a local peak of 9.0 at 5.4 eV. For light polarised along c, the ε₂ of the transitions between bands is already over 1 at 0.3 eV, the lowest energy that is looked at, so no onset is given. A clear window, in which it stays under 1 just above the plasmon, is looked for only where the plasmon lies under 5 eV.", "At 633 nm, by axis, ε is −1.8 + 11i along a, 3.2 + 12i along b and −0.82 + 9.3i along c. Depending on the polarisation, it reflects 47% along a, 41% along b and 43% along c, a contrast of 6 points.", "Between 0.5 and 5 eV, a small sphere of it in water absorbs with its most prominent peak at 2.91 eV, where its cross-section for each volume is 39 μm² per μm³ and ε is −0.07 + 4.3i for the polarisation that absorbs most. The sphere's plasmon needs ε₁ near −3.5 and a small ε₂.", "From 1.59 eV to 2.98 eV, ε₁ is negative for one polarisation and positive for another, and that is the widest of several such stretches. But to count as hyperbolic it has to be larger in size than ε₂ in both, and no such range is 0.05 eV wide. Within that stretch it comes nearest at 2.54 eV, where ε is −0.51 + 7.2i along a, 2.0 + 11i along b and −1.4 + 7.8i along c."]}, "run_times": {"this_property": ["r²SCAN+rVV10 single point with independent-particle optics (8 atoms, 240 k-points, 60-point k-mesh for the optics, 154 bands, k·p interpolation between the k-points): 2.0 min on 4 vCPUs (Intel Xeon)."]}}